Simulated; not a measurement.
{"formula": "MoN2", "space_group": "P6_3/mmc", "property": "Seebeck coefficient against doping and temperature", "of": {"carriers": "holes"}, "method": {"name": "Boltzmann equation at a constant relaxation time, on HSE06's bands with spin–orbit coupling, as our own script fitted them to its levels and r²SCAN's", "program": "The DFT code and BoltzTraP2 26.3.1", "known_error": "In our only tests with gaps over 1 eV in r²SCAN, on three oxides and TiCoSb, whose gaps reach 2.2 eV, it fell short of all 14 measured coefficients, typically by a third."}, "notes": ["BoltzTraP2 interpolated the bands from 225 k-points that symmetry leaves distinct, and misses further points near the edges by about 2 meV.", "Each mass is that of one parabolic band with as many holes and the same conductivity or Seebeck coefficient.", "The values without an axis are for grains of all orientations side by side.", "While one sign of carrier conducts, the coefficient depends on how the relaxation time changes with energy, and not on its length. The second set of values has scattering in proportion to the density of states, which in doped crystals missed measurements by more, nearly always falling short, and sometimes had the wrong sign.", "Doping only moves the Fermi level in the static crystal's bands, which is crude at 10²¹ per cm³. Phonon drag and polarons are left out, and whether the crystal can be so doped or so heated isn't calculated.", "The remaining notes are on the crystal's structure and ground state.", "The gap in r²SCAN is typically 20 to 30% too narrow, by our tests."], "caution": "Some of these results are doubtful; see the notes after them.", "structure": {"cell": {"a": 2.912, "c": 7.715}, "sites": [["Mo", "2c", "1/3", "2/3", 0.25], ["N", "4e", 0, 0, 0.0893]], "relaxed_in": "r²SCAN", "starting_structure": "a calculated one from the Open Quantum Materials Database"}, "values": {"net_doping_per_cm3": [1e+18, 1e+19, 1e+20, 1e+21], "seebeck_coefficient_microvolt_per_K": {"300 K": [443, 251, 105, 36], "600 K": [559, 363, 188, 71], "900 K": [631, 434, 248, 103]}, "seebeck_coefficient_with_scattering_by_density_of_states_microvolt_per_K": {"300 K": [382, 193, 45, 13], "600 K": [476, 281, 108, 27], "900 K": [540, 343, 160, 43]}, "seebeck_coefficient_by_axis_microvolt_per_K": {"a": {"300 K": [442, 250, 104, 37], "600 K": [558, 362, 188, 73], "900 K": [631, 434, 248, 107]}, "c": {"300 K": [443, 251, 107, 35], "600 K": [561, 365, 190, 67], "900 K": [631, 434, 246, 94]}}, "conductivity_over_relaxation_time_1e18_per_ohm_m_s": {"300 K": [0.066, 0.65, 6.0, 48], "600 K": [0.06, 0.6, 5.7, 47], "900 K": [0.055, 0.55, 5.4, 45]}, "conductivity_over_relaxation_time_by_axis_1e18_per_ohm_m_s": {"a": {"300 K": [0.071, 0.7, 6.5, 51], "600 K": [0.065, 0.64, 6.1, 50], "900 K": [0.059, 0.59, 5.7, 49]}, "c": {"300 K": [0.056, 0.55, 5.2, 43], "600 K": [0.052, 0.51, 5.0, 41], "900 K": [0.048, 0.48, 4.6, 39]}}, "undoped_seebeck_coefficient_microvolt_per_K": {"900 K": 197}, "undoped_seebeck_coefficient_with_scattering_by_density_of_states_microvolt_per_K": {"900 K": 729}, "undoped_seebeck_coefficient_by_axis_microvolt_per_K": {"a": {"900 K": 61}, "c": {"900 K": 732}}, "undoped_conductivity_over_relaxation_time_1e18_per_ohm_m_s": {"900 K": 0.0017}, "undoped_conductivity_over_relaxation_time_by_axis_1e18_per_ohm_m_s": {"a": {"900 K": 0.002}, "c": {"900 K": 0.001}}, "undoped_carriers_of_each_sign_per_cm3": {"900 K": 1.9e+16}, "fermi_level_below_the_valence_band_top_eV": {"300 K": [-0.07, 0.0, 0.1, 0.35], "600 K": [-0.2, -0.07, 0.07, 0.34], "900 K": [-0.36, -0.17, 0.02, 0.32]}, "conductivity_mass_in_electron_masses": {"300 K": [0.43, 0.43, 0.47, 0.58], "600 K": [0.47, 0.47, 0.49, 0.6], "900 K": [0.51, 0.51, 0.52, 0.62]}, "seebeck_mass_in_electron_masses": {"300 K": [0.67, 0.68, 0.82, 1.2], "600 K": [0.83, 0.84, 0.93, 1.2], "900 K": [0.97, 0.98, 1.0, 1.2]}, "highest_power_factor_over_relaxation_time_1e10_W_per_m_K2_s": {"300 K": 7.9, "600 K": 26, "900 K": 49}, "doping_at_that_power_factor_per_cm3": {"300 K": 3e+20, "600 K": 4e+20, "900 K": 7e+20}, "seebeck_coefficient_at_that_power_factor_microvolt_per_K": {"300 K": 69, "600 K": 106, "900 K": 121}, "with_a_coefficient_of_at_least_100_microvolt_per_K": {"highest_power_factor_over_relaxation_time_1e10_W_per_m_K2_s": {"300 K": 6.8}, "doping_at_that_power_factor_per_cm3": {"300 K": 1e+20}, "seebeck_coefficient_at_that_power_factor_microvolt_per_K": {"300 K": 100}}, "gap_of_these_bands_eV": 1.5}, "ground_state": {"method": "r²SCAN", "program": "dft", "energy_above_hull_meV_per_atom": 32, "magnetic_order": "none"}, "notes_on_the_results": {"notes": ["The bands are r²SCAN's, corrected by a fit to HSE06's own levels at 62 k-points. Near the edges the fit misses a point that is left out of it by about 5 meV, on average.", "The bands have a gap of 1.50 eV, against a gap of 1.13 eV in r²SCAN with spin–orbit coupling.", "Within 0.3 eV of their top, the valence bands have maxima at H (2 valleys) and at H (2 valleys, 0.12 eV lower). Valleys with a barrier of under 15 meV between them count as one.", "The undoped values hang on the gap, and the coefficient above all on the assumption that electrons and holes have the same relaxation time. At 900 K they hold only for a perfect crystal, since a real one's defects can outnumber so few carriers. At 900 K the coefficient can be tens of μV/K off, since the sums count no state over 18 kT from the Fermi level. At 300 and 600 K the gap is too wide for the sums to give them.", "The highest power factor is sought among the dopings of 10¹⁷ to 10²¹ per cm³ that give the coefficient the carriers' own sign, and leave the Fermi level within 0.5 eV of the gap. At 300 K its coefficient is under 100 μV/K in size, so the carriers' own conduction of heat would leave a poor thermoelectric."]}, "run_times": {"this_property": ["r²SCAN+SOC single point with band energies, 5 runs (6 atoms, 192 k-points): from 7 s (bands at 16 k-points) to 12 s (bands at 57 k-points) on 4 vCPUs (AMD EPYC), summing to 46 s.", "r²SCAN+SOC single point with band energies (6 atoms, 192 k-points, bands at 108 k-points): 7 s on 16 vCPUs (AMD EPYC).", "Gaussian-process model of a hybrid's correction to the bands, 3 runs: 1 s each on 4 vCPUs (AMD EPYC), summing to 3 s.", "HSE06+SOC single point with band energies, 2 runs (6 atoms, 147 k-points, light settings): 35 s (bands at 26 k-points) and 36 s (bands at 20 k-points) on 16 vCPUs (AMD EPYC).", "BoltzTraP2, band interpolation and Boltzmann transport (6 atoms, 6 bands, 225 irreducible k-points): 9 s on 4 vCPUs (AMD EPYC).", "BoltzTraP2, band interpolation and search for valleys (6 atoms, 6 bands, 225 irreducible k-points): 6 s on 4 vCPUs (AMD EPYC).", "Together these used 25 vCPU-minutes."]}}